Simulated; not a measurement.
{"formula": "Ti2CuB2", "space_group": "Cmmm", "property": "optical response and colour of a metal", "method": {"name": "r²SCAN", "program": "dft", "known_error": "In our tests on 21 metals, its reflectance near 633 nm missed the measured one by 4 percentage points in the median, but by 19 to 28 in copper, TiN and AuAl₂, and in an earlier test by 38 in VN."}, "notes": ["The spectrum is that of independent particles, without local fields or spin–orbit coupling. The free electrons' damping isn't calculated, but taken as 0.1 eV. The transitions between bands are smeared by 0.1 eV, and their lifetimes, which would smooth peaks and dips, are left out.", "A reflectance is a flat surface's at normal incidence, and the colour is that of its mirror reflection in daylight. They and ε are means over polarisations. The film is free-standing and has that mean ε, and the sunlight is AM1.5G. The sphere is far smaller than the wavelength, and a value for a range is a mean over photon energy. The dip is the lowest clear local minimum from 390 to 750 nm, and its place is only rough.", "r²SCAN puts the filled d bands of Cu too high, so any transitions from them begin too low, in a true metal by some tenths of an eV.", "The lowest plasmon is taken as the first energy at which ε₁ rises through zero with an ε₂ under 2, or under 5 if that zero is sharp. The strongest peak of energy loss can lie far higher."], "values": {"unscreened_plasma_energy_of_free_electrons_eV": 3.93, "least_unscreened_plasma_energy_over_polarisations_eV": 3.22, "polarisation_of_plasmon_and_onset": "along a", "lowest_plasmon_eV": 7.82, "interband_onset_eV": null, "reflectance_percent": {"450 nm": 41, "550 nm": 49, "633 nm": 47, "650 nm": 47}, "permittivity_at_633_nm": {"ε1": 5.5, "ε2": 18}, "dip_in_reflectance": {"wavelength_nm": 440, "reflectance_percent": 41}, "interband_ε2": {"0.5 eV": 35, "0.75 eV": 26, "1 eV": 25, "1.25 eV": 20, "1.5 eV": 20, "2 eV": 18, "3 eV": 14, "5 eV": 9.3}, "colour_CIELAB": {"L*": 75, "a*": -4, "b*": 6, "C*": 7}, "sunlight_absorbed_by_an_opaque_piece_percent": 48, "daylight_through_a_10_nm_film_percent": 26, "width_of_hyperbolic_range_eV": 0.0, "absorption_of_a_small_sphere_in_water_um2_per_um3": {"400 to 700 nm": 14, "700 to 1350 nm": 6.3}, "mean_interband_ε2_from_800_to_2500_nm": 24}, "structure": {"cell": {"a": 3.008, "b": 10.8, "c": 3.312}, "sites": [["Ti", "4i", 0, 0.1399, 0], ["Cu", "2c", 0.5, 0, 0.5], ["B", "4j", 0, 0.2923, 0.5]], "relaxed_in": "r²SCAN", "starting_structure": "a calculated one from the Open Quantum Materials Database"}, "ground_state": {"method": "r²SCAN", "program": "dft", "energy_above_hull_meV_per_atom": 25, "magnetic_order": "none"}, "notes_on_the_results": {"notes": ["The free electrons' plasma energy is 3.93 eV (4.7 along a, 3.2 along b and 3.7 along c). The plasmon is given for light polarised along a, where the crystal conducts best. That polarisation's ε₁ first rises through zero at 1.28 eV, but with an ε₂ of 16 that is too damped to count as a plasmon. The lowest zero that is sharp, or has little loss, is the plasmon at 7.82 eV. By axis, the lowest plasmons are: 7.82 eV (a zero at 1.28 eV is too damped) along a, none under 8 eV (a zero at 0.62 eV is too damped) along b and none under 8 eV (a zero at 0.78 eV is too damped) along c.", "For light polarised along a, the ε₂ of the transitions between bands is already over 1 at 0.3 eV, the lowest energy that is looked at, so no onset is given. A clear window, in which it stays under 1 just above the plasmon, is looked for only where the plasmon lies under 5 eV.", "At 633 nm, by axis, ε is 5.6 + 16i along a, 3.1 + 24i along b and 7.6 + 14i along c. Depending on the polarisation, it reflects 46% along a, 54% along b and 42% along c, a contrast of 13 points by the unrounded values.", "The absorption of a small sphere of it in water has no strong, clear peak between 0.5 and 5 eV, but rises to 51 μm² per μm³ by 5 eV. The sphere's plasmon needs ε₁ near −3.5 and a small ε₂.", "From 5.49 eV to 6.89 eV, ε₁ is negative for one polarisation and positive for another, and that is the widest of several such stretches. But to count as hyperbolic it has to be larger in size than ε₂ in both, and no such range is 0.05 eV wide. Within that stretch it comes nearest at 5.92 eV, where ε is 0.79 + 7.5i along a, −3.9 + 7.7i along b and 2.2 + 7.9i along c."]}, "run_times": {"this_property": ["r²SCAN single point with independent-particle optics (5 atoms, 1,080 k-points, 540-point k-mesh for the optics, 55 bands, k·p interpolation between the k-points): 26 s on 4 vCPUs (AMD EPYC)."]}}